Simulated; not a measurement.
{"formula": "C7H10O4S2", "space_group": "Cc", "property": "electric field gradients and quadrupole couplings", "method": {"name": "r²SCAN+rVV10", "program": "dft", "known_error": "In our tests on 74 crystals, 83 quadrupole couplings of various elements lay typically 10% from the measured ones, and within 25% four times in five, though small ones can be far off."}, "notes": ["The gradients are for atoms at rest. Vzz is the tensor's principal value of largest size. A coupling is the size of eQVzz/h, for the isotope's tabulated quadrupole moment Q (Stone, IAEA, INDC(NDS)-0833, 2021). A site's number counts its element's sites in the structure's order.", "Our tests had no ²H. Where water or a CH₃, NH₃ or NH₄ group turns, a measured coupling is an average, and can be far smaller.", "The remaining notes are on the crystal's structure and ground state.", "In a crystal of molecules, the gap in r²SCAN+rVV10 was typically 35 to 45% narrower than by G₀W₀ in our tests."], "caution": "Some of these results are doubtful; see the notes after them.", "structure": {"cell": {"a": 13.131, "b": 7.3, "c": 9.786, "beta": 100.77}, "sites": [["C", "4a", 0, 0.0284, 0], ["C", "4a", 0.06, 0.1191, 0.5882], ["C", "4a", 0.1467, 0.3877, 0.2148], ["C", "4a", 0.2742, 0.3976, 0.0758], ["C", "4a", 0.303, 0.1118, 0.9484], ["C", "4a", 0.3549, 0.2837, 0.0213], ["C", "4a", 0.362, 0.0621, 0.4597], ["H", "4a", 0.0474, 0.1031, 0.9382], ["H", "4a", 0.1022, 0.2081, 0.5287], ["H", "4a", 0.0822, 0.418, 0.1306], ["H", "4a", 0.1141, 0.0615, 0.6758], ["H", "4a", 0.1228, 0.2918, 0.2873], ["H", "4a", 0.1761, 0.5143, 0.2665], ["H", "4a", 0.32, 0.1641, 0.3902], ["H", "4a", 0.3741, 0.1118, 0.5673], ["H", "4a", 0.4387, 0.036, 0.4352], ["H", "4a", 0.4622, 0.378, 0.5619], ["O", "4a", 0.2154, 0.13, 0.8825], ["O", "4a", 0.2276, 0.2965, 0.1588], ["O", "4a", 0.2566, 0.4425, 0.5488], ["O", "4a", 0.4503, 0.2812, 0.8], ["S", "4a", 0.3983, 0.4178, 0.8773], ["S", "4a", 0.4657, 0.2471, 0.1613]], "relaxed_in": "r²SCAN+rVV10", "starting_structure": "a measured one from the Crystallography Open Database"}, "values": {"sites": {"C1": {"Vzz_1e21_V_per_m2": 2.14, "asymmetry": 0.52}, "C2": {"Vzz_1e21_V_per_m2": 3.05, "asymmetry": 0.47}, "C3": {"Vzz_1e21_V_per_m2": 5.33, "asymmetry": 0.1}, "C4": {"Vzz_1e21_V_per_m2": 3.16, "asymmetry": 0.89}, "C5": {"Vzz_1e21_V_per_m2": 5.03, "asymmetry": 0.3}, "C6": {"Vzz_1e21_V_per_m2": 1.82, "asymmetry": 0.35}, "C7": {"Vzz_1e21_V_per_m2": -0.82, "asymmetry": 0.98}, "H1": {"Vzz_1e21_V_per_m2": 2.7, "asymmetry": 0.02, "isotope": "2H", "quadrupole_coupling_size_MHz": 0.186, "highest_NQR_line_MHz": 0.141}, "H2": {"Vzz_1e21_V_per_m2": 2.71, "asymmetry": 0.04, "isotope": "2H", "quadrupole_coupling_size_MHz": 0.187, "highest_NQR_line_MHz": 0.142}, "H3": {"Vzz_1e21_V_per_m2": 2.78, "asymmetry": 0.09, "isotope": "2H", "quadrupole_coupling_size_MHz": 0.192, "highest_NQR_line_MHz": 0.148}, "H4": {"Vzz_1e21_V_per_m2": 2.67, "asymmetry": 0.03, "isotope": "2H", "quadrupole_coupling_size_MHz": 0.185, "highest_NQR_line_MHz": 0.14}, "H5": {"Vzz_1e21_V_per_m2": 2.78, "asymmetry": 0.09, "isotope": "2H", "quadrupole_coupling_size_MHz": 0.192, "highest_NQR_line_MHz": 0.149}, "H6": {"Vzz_1e21_V_per_m2": 2.73, "asymmetry": 0.1, "isotope": "2H", "quadrupole_coupling_size_MHz": 0.189, "highest_NQR_line_MHz": 0.146}, "H7": {"Vzz_1e21_V_per_m2": 2.8, "asymmetry": 0.04, "isotope": "2H", "quadrupole_coupling_size_MHz": 0.193, "highest_NQR_line_MHz": 0.147}, "H8": {"Vzz_1e21_V_per_m2": 2.66, "asymmetry": 0.04, "isotope": "2H", "quadrupole_coupling_size_MHz": 0.184, "highest_NQR_line_MHz": 0.14}, "H9": {"Vzz_1e21_V_per_m2": 2.75, "asymmetry": 0.04, "isotope": "2H", "quadrupole_coupling_size_MHz": 0.19, "highest_NQR_line_MHz": 0.144}, "H10": {"Vzz_1e21_V_per_m2": 2.64, "asymmetry": 0.01, "isotope": "2H", "quadrupole_coupling_size_MHz": 0.183, "highest_NQR_line_MHz": 0.137}, "O1": {"Vzz_1e21_V_per_m2": -17.5, "asymmetry": 0.3, "Vzz_axis": "at 89° to its shortest bond (to C)", "isotope": "17O", "quadrupole_coupling_size_MHz": 10.8, "highest_NQR_line_MHz": 3.19}, "O2": {"Vzz_1e21_V_per_m2": 15.3, "asymmetry": 0.4, "Vzz_axis": "at 33° to its shortest bond (to C)", "isotope": "17O", "quadrupole_coupling_size_MHz": 9.46, "highest_NQR_line_MHz": 2.76}, "O3": {"Vzz_1e21_V_per_m2": -14.5, "asymmetry": 0.04, "Vzz_axis": "at 90° to its shortest bond (to C)", "isotope": "17O", "quadrupole_coupling_size_MHz": 9.0, "highest_NQR_line_MHz": 2.7}, "O4": {"Vzz_1e21_V_per_m2": 15.3, "asymmetry": 0.36, "Vzz_axis": "towards a neighbouring S", "isotope": "17O", "quadrupole_coupling_size_MHz": 9.5, "highest_NQR_line_MHz": 2.78}, "S1": {"Vzz_1e21_V_per_m2": -18.7, "asymmetry": 0.27, "isotope": "33S", "quadrupole_coupling_size_MHz": 31.4, "highest_NQR_line_MHz": 15.9}, "S2": {"Vzz_1e21_V_per_m2": -27.5, "asymmetry": 0.68, "isotope": "33S", "quadrupole_coupling_size_MHz": 46.1, "highest_NQR_line_MHz": 24.8}}}, "ground_state": {"method": "r²SCAN+rVV10", "program": "dft", "energy_above_hull_meV_per_atom": 241, "magnetic_order": "none"}, "notes_on_the_results": {"notes": ["By Löwdin's projections, O1's p orbital along the axis of Vzz holds 1.85 electrons, and the two across it 1.44 each on average; O2's p orbital along the axis of Vzz holds 1.28 electrons, and the two across it 1.70 each on average; O4's p orbital along the axis of Vzz holds 1.38 electrons, and the two across it 1.79 each on average. These counts move charge from anions to cations, so they compare only between sites with like neighbours, and to about 0.03 electron. In our tests such counts followed large changes of a gradient, but not always those of about 10%.", "Where the asymmetry is near 1, Vzz's sign and axis say little.", "The remaining notes are on the crystal's structure and ground state.", "Its volume ends 6% smaller than in the measured structure from which it began. The calculation leaves out thermal and zero-point expansion."]}, "run_times": {"this_property": ["r²SCAN+rVV10 single point with electric field gradients (46 atoms, 90 k-points): 21 s on 16 vCPUs (AMD EPYC).", "r²SCAN+rVV10 single point (46 atoms, 90 k-points): 30 s on 16 vCPUs (AMD EPYC).", "Together these used 14 vCPU-minutes."]}}